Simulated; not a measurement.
{"formula": "Zn12Al17", "space_group": "I-43m", "property": "Bader charges", "method": {"name": "r²SCAN, with Bader's analysis of the density", "program": "our DFT code", "known_error": "In our tests on over 100 crystals, our DFT code's and VASP's mean charges of an element differed by 0.01 e in the median, and by about 0.3 e at most, in perchlorates, where our DFT code's match a calculation with all the electrons."}, "notes": ["Sites are numbered by element in the order of the structure's list, and are given only where an element's atoms differ by 0.05 e or more.", "A Bader charge is not an oxidation state: in a salt it's usually smaller, and in an alloy it also counts how the atoms share the space.", "Our own script averages the atoms' charges, and gives any maximum of the density on a bond between two like atoms of a non-metal or metalloid to those atoms.", "Electrons between the atoms, as in an electride, count as an atom's unless the density has a maximum there."], "values": {"mean_charges_e": {"Zn": -0.65, "Al": 0.46}, "charges_of_unlike_sites_e": {"Al1": 0.36, "Al2": 0.4, "Al3": 0.48}, "mean_basin_volumes_Å3": {"Zn": 17.1, "Al": 14.4}}, "structure": {"cell": {"a": 9.654}, "sites": [["Zn", "24g", 0.0938, 0.0938, 0.2844], ["Al", "2a", 0, 0, 0], ["Al", "8c", 0.3335, 0.3335, 0.3335], ["Al", "24g", 0.1413, 0.1413, 0.5467]], "relaxed_in": "r²SCAN", "starting_structure": "a calculated one from the Alexandria database"}, "ground_state": {"method": "r²SCAN", "program": "our DFT code", "energy_above_hull_meV_per_atom": 61, "magnetic_order": "none"}, "run_times": {"this_property": ["Our DFT code, r²SCAN single point with Bader charges (29 atoms, 6×6×6 k-mesh): 16 s on 16 vCPUs (AMD EPYC)."]}}